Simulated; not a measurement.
{"formula": "Ta4CoP", "space_group": "P4/mcc", "property": "Raman spectrum", "method": {"name": "harmonic modes at Γ, from force constants by perturbation theory in r²SCAN", "program": "The DFT code, with our own scripts for the modes and their symmetries", "known_error": "In our tests on 8 metals, half of 23 measured Raman lines were met within 2.1%, but three were 13 to 15% off."}, "notes": ["Only a few kinds of bond are examined in naming a mode's motion, so it may also stretch others.", "The lines' areas aren't calculated.", "The k-points can move a metal's low modes far: in our tests a denser mesh raised one by half in one metal, and made a large imaginary one real in another.", "The values leave out spin–orbit coupling.", "The remaining notes are on the crystal's structure and ground state.", "A real form can lie above another if it is made at high pressure or temperature. DFT can also misrank two forms, as r²SCAN puts rutile above anatase, and hcp Co above bcc.", "r²SCAN puts the magnetic metals Cr, Fe and Co too low in energy beside many of their compounds, so one that has been made can seem unstable, most of all where that element is among its competing phases."], "caution": "Some of these results are doubtful; see the notes after them.", "structure": {"cell": {"a": 6.109, "c": 4.967}, "sites": [["Ta", "8m", 0.1566, 0.3319, 0], ["Co", "2a", 0, 0, 0.25], ["P", "2c", 0.5, 0.5, 0.25]], "relaxed_in": "r²SCAN", "starting_structure": "a calculated one from the Materials Project"}, "values": {"lines_allowed_by_symmetry": 10, "strongest_line_cm-1": null, "strongest_line_percent_of_area": null, "strongest_line_efficiency_1e-9_per_cm_per_sr": null, "total_efficiency_1e-9_per_cm_per_sr": null, "lines": [{"frequency_cm-1": 88, "symmetry": "Eg", "kinetic_energy_and_motion": "Ta 99%"}, {"frequency_cm-1": 122, "symmetry": "B2g", "kinetic_energy_and_motion": "Ta 100%"}, {"frequency_cm-1": 136, "symmetry": "B1g", "kinetic_energy_and_motion": "Ta 100%"}, {"frequency_cm-1": 140, "symmetry": "Eg", "kinetic_energy_and_motion": "Ta 95%"}, {"frequency_cm-1": 157, "symmetry": "A1g", "kinetic_energy_and_motion": "Ta 100%"}, {"frequency_cm-1": 173, "symmetry": "B1g", "kinetic_energy_and_motion": "Ta 100%"}, {"frequency_cm-1": 180, "symmetry": "B2g", "kinetic_energy_and_motion": "Ta 100%"}, {"frequency_cm-1": 194, "symmetry": "A1g", "kinetic_energy_and_motion": "Ta 100%"}, {"frequency_cm-1": 238, "symmetry": "Eg", "kinetic_energy_and_motion": "Co 97%"}, {"frequency_cm-1": 340, "symmetry": "Eg", "kinetic_energy_and_motion": "P 97%; stretches Ta–P"}], "optical_modes_by_where_symmetry_allows_them": {"Raman": "2A1g + 2B1g + 2B2g + 4Eg", "infrared": "2A2u + 5Eu", "neither Raman nor infrared": "A1u + 4A2g + B1u + B2u"}}, "ground_state": {"method": "r²SCAN", "program": "dft", "energy_above_hull_meV_per_atom": 109, "magnetic_order": "none"}, "notes_on_the_results": {"notes": ["In r²SCAN the crystal has no gap, so any laser would be in resonance.", "A separate calculation of its harmonic spectrum, by frozen waves, found no imaginary mode at its own wavevectors.", "The remaining notes are on the crystal's structure and ground state.", "The crystal lies 109 meV per atom above another structure of this formula, one built by analogy with a form of Ta₄CoNi, in space group I422."]}, "run_times": {"this_property": ["r²SCAN DFPT Γ-point phonons with their ground state (12 atoms, 448 k-points): 12 min on 16 vCPUs (AMD EPYC)."]}}